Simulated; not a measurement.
{"formula": "ScAlSe3", "space_group": "Ama2", "property": "spin–orbit splittings at the band edges", "method": {"name": "r²SCAN with spin–orbit coupling", "program": "dft", "known_error": "In our tests on 11 semiconductors with no atom heavier than tellurium, r²SCAN's split-off energies were typically 5% under the measured ones (in Carrier and Wei, arXiv:cond-mat/0403409), while its gaps are usually too narrow, and its spin splittings have had only one test against measurement (Sakano et al., arXiv:1205.3005)."}, "notes": ["The bands, and so the gap, were made self-consistent with spin–orbit coupling, with no atom moved.", "The remaining notes are on the crystal's structure and ground state.", "The gap in r²SCAN+rVV10 is typically 20 to 30% too narrow, by our tests."], "caution": "Some of these results are doubtful; see the notes after them.", "values": {"r²SCAN_gap_without_the_coupling_eV": 1.84, "r²SCAN_gap_with_the_coupling_eV": 1.77, "valence_top_at": "Γ", "conduction_bottom_at": "Γ", "valence_spin_splitting_meV": 0, "valence_spin_splitting_coefficient_α_eV_Å": 0.06, "conduction_spin_splitting_meV": 0, "conduction_spin_splitting_coefficient_α_eV_Å": "under 0.05"}, "structure": {"cell": {"a": 3.863, "b": 21.444, "c": 6.375}, "sites": [["Sc", "4b", 0.25, 0.1714, 0], ["Al", "4b", 0.25, 0.3751, 0.0724], ["Se", "4b", 0.25, 0.0747, 0.7225], ["Se", "4b", 0.25, 0.2754, 0.2504], ["Se", "4b", 0.25, 0.3865, 0.7064]], "relaxed_in": "r²SCAN+rVV10", "starting_structure": "a calculated one from the Alexandria database"}, "ground_state": {"method": "r²SCAN+rVV10", "program": "dft", "energy_above_hull_meV_per_atom": 25, "magnetic_order": "none"}, "notes_on_the_results": {"notes": ["Without the coupling, the valence edge at Γ has three levels within 450 meV. With it, the second pair of levels there lies 262 meV lower than the first, and the third 598 meV lower. The closest fit to one threefold level has a split-off energy of 341 meV. That doesn't count as a value, since levels so far apart may be unrelated, and fit by chance.", "Without the coupling, the conduction edge isn't a threefold level that lies clear of the other bands, so it gets no split-off energy.", "Spins at the valence edge: the band's two branches lie within 1 meV of each other. Near Γ they part by 2αk, with a linear coefficient α of 0.06 eV Å along [0 1 0], under 0.05 along [1 0 0], and next to nothing at right angles to both. The spins turn the opposite way to k as k goes round the point, in Dresselhaus's pattern. Their component along any one axis makes up at most 62% of their squared length, with each direction of k weighted by its splitting squared. Rashba's pattern makes up 2% of the spins' squared length, with the same weights.", "Spins at the conduction edge: the band's two branches lie within 1 meV of each other. Near Γ they have no splitting that is linear in k, or one with a coefficient under 0.05 eV Å. The fit gives about 0.023, which is too small to be resolved here.", "The remaining notes are on the crystal's structure and ground state.", "The crystal lies 25 meV per atom above another structure of this formula, one built by analogy with a form of ScGaSe₃, in space group Pnma."]}, "run_times": {"this_property": ["r²SCAN single point, 2 runs (10 atoms): 8 s (36 k-points) and 24 s (144 k-points) on 4 vCPUs (AMD EPYC).", "r²SCAN single point with band energies, 2 runs (10 atoms, 36 k-points): 7 s (bands at 9 k-points) and 25 s (bands at 61 k-points) on 4 vCPUs (AMD EPYC).", "r²SCAN+SOC single point with band energies (10 atoms, 36 k-points, with a search for the band edges over many further k-points): 38 s on 16 vCPUs (AMD EPYC).", "Together these used 14 vCPU-minutes."]}}